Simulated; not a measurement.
{"formula": "Zn(AsF6)F", "space_group": "Imma", "property": "band gap under pressure", "method": {"name": "r²SCAN, from cells of slightly less and more volume with the shape and atoms relaxed, at 0 K", "program": "dft", "known_error": "In our tests of r²SCAN on nine mostly stiff crystals without moments, the gap's dE/d ln V was on average 1.0 eV from the measured one and its dE/dP 7 meV per GPa, though a soft crystal's error per GPa can be many times that."}, "notes": ["The remaining notes are on the crystal's structure and ground state.", "The gap of a halide in r²SCAN is typically 25 to 35% too narrow, by our tests."], "caution": "Some of these results are doubtful; see the notes after them.", "values": {"gap_slope_with_pressure_meV_per_GPa": -82.4, "gap_slope_with_log_volume_eV": 0.74, "least_direct_gap_slope_with_log_volume_eV": 0.74, "hydrostatic_bulk_modulus_GPa": 9.0}, "structure": {"cell": {"a": 7.064, "b": 10.792, "c": 6.656}, "sites": [["Zn", "4c", 0.25, 0.25, 0.25], ["As", "4a", 0, 0, 0], ["F", "4e", 0, 0.25, 0.3457], ["F", "8h", 0, 0.0249, 0.7475], ["F", "16j", 0.1768, 0.1141, 0.0288]], "relaxed_in": "r²SCAN", "starting_structure": "a guess, made by putting other elements into another crystal's structure, and relaxing or resizing it with learned potentials"}, "ground_state": {"method": "r²SCAN", "program": "dft", "energy_above_hull_meV_per_atom": 1, "band_gap_eV": 4.58, "magnetic_order": "none"}, "notes_on_the_results": {"notes": ["With 2% less and more volume (steps of 0.02 in ln V), and the shape and atoms relaxed, the pressure changes by +0.20 and −0.16 GPa, which is a bulk modulus of 9.0 GPa. Each 1% of volume changes a by 0.00%, b by −0.11% and c by 1.11%.", "The r²SCAN gap changes by −15 meV when squeezed and by +15 meV when stretched, so dE/d ln V is 0.74 eV and dE/dP is −82.4 meV per GPa.", "The gap stays direct, so the least direct gap has nearly the same slope.", "A slope of under 1 eV in the volume is within the method's error, so even its sign is unsure."]}, "run_times": {"this_property": ["r²SCAN relaxation in a fixed cell, 6 runs (18 atoms, 144 k-points): from 10 s (2 steps) to 20 s (5 steps) on 16 vCPUs (AMD EPYC), summing to 84 s.", "r²SCAN single point with band energies, 3 runs (18 atoms, 48 k-points, bands at 37 k-points): 21 to 22 s each on 4 vCPUs (AMD EPYC), summing to 64 s.", "Together these used 27 vCPU-minutes."]}}